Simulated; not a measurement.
{"formula": "YScIr2", "space_group": "P4/mmm", "property": "orbital make-up of the electronic states", "method": {"name": "r²SCAN, with Löwdin's projections of the states", "program": "our DFT code", "known_error": "In our tests on 61 crystals, our DFT code and VASP agreed within 0.05 eV on a centre and 1 point on a share nine times in ten, but another choice of orbitals often changes a share by 10 to 60% of itself, and typically moves a centre by 0.1 eV, or by 0.3 for an early metal's d and 0.7 for a metal's p."}, "notes": ["Our DFT code projects the states on free atoms' orbitals, made orthogonal by Löwdin's method, and our own script averages over energy, so counts and shares are approximate.", "A shell's centre is the mean energy of the middle 80% of its filled states, over all its element's atoms, and its marks are the means around their 10% and 90% points. Its count includes its share of the bonds, so a formally empty shell has one too.", "Energies are from the Fermi level, and states are counted down to −12 eV, or −17 for Y 4d and Sc 3d. A shell may have gaps between its marks, so its centre is a mean and needn't be a level. Weight in a distant band can pull a mark far out, and the centre too.", "Densities of states are of both spins, and are converged to about 5%, except beside narrow peaks and in dips. Those at the Fermi level are averaged over about 0.1 eV, so beside a steep edge they take in its tail.", "The rest of the states lies in shells that aren't named, such as most elements' outer s, or in no orbital, as between the atoms. Most metals' empty p shells aren't projected on, so their neighbours' counts and shares take in part of that weight.", "The d shells of Y and Sc are wide enough to take in part of the neighbours' states, so their weight in the filled states and at the Fermi level can be too high.", "These states are calculated without spin–orbit coupling, which would split Ir 5d."], "values": {"filled_shells": {"Y 4d": {"electrons_per_atom": 2.2, "centre_eV": -2.88, "lower_mark_eV": -4.8, "upper_mark_eV": -0.9}, "Sc 3d": {"electrons_per_atom": 1.8, "centre_eV": -2.88, "lower_mark_eV": -4.6, "upper_mark_eV": -0.9}, "Ir 5d": {"electrons_per_atom": 8.1, "centre_eV": -2.75, "lower_mark_eV": -4.1, "upper_mark_eV": -1.5}}, "states_at_the_fermi_level_per_eV_per_atom": 0.29, "mean_states_per_eV_per_atom_in_ranges_from_the_fermi_level": {"−1.5 to 0 eV": 0.45, "−0.3 to 0 eV": 0.27, "0 to 0.3 eV": 0.27, "0 to 1.5 eV": 0.6}, "shares_at_the_fermi_level_percent": {"Ir 5d": 53, "Y 4d": 12, "Sc 3d": 11, "the rest": 23}, "states_at_the_fermi_level_per_eV_per_atom_of_its_element": {"Y 4d": 0.14, "Sc 3d": 0.13, "Ir 5d": 0.31}}, "structure": {"cell": {"a": 3.262, "c": 6.844}, "sites": [["Y", "1a", 0, 0, 0], ["Sc", "1b", 0, 0, 0.5], ["Ir", "2h", 0.5, 0.5, 0.2703]], "relaxed_in": "r²SCAN", "starting_structure": "a calculated one from the Alexandria database"}, "ground_state": {"method": "r²SCAN", "program": "our DFT code", "energy_above_hull_meV_per_atom": 28, "magnetic_order": "none"}, "notes_on_the_results": {"notes": ["Within 1.5 eV of the Fermi level the density of states, per eV and atom and averaged over about 0.1 eV, is highest (1.13) at the lower end of that range. Within 1.5 eV of the Fermi level it is lowest (0.23) at −0.30 eV."]}, "run_times": {"this_property": ["Our DFT code, r²SCAN single point with density of states (4 atoms, 605 k-points, 4,000-point k-mesh for the density of states): 20 s on 4 vCPUs (AMD EPYC)."]}}